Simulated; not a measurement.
{"formula": "MgCdSn2As4", "space_group": "I-4", "property": "large polarons", "method": {"name": "r²SCAN+rVV10, by Fröhlich's model and Feynman's solution of it, from the band masses, the Born charges and the vibrations at Γ, with the response to a field in r²SCAN", "program": "dft", "known_error": "In our tests on six simple semiconductors and halides, the electrons' coupling lay within 20% of the value that follows from measurements in five (listed by Devreese, arXiv:cond-mat/0004497) and was half of it in CuCl (whose measured phonon we took from memory), and holes, edges of d or f bands and compounds of Pb, Bi or Po weren't tested."}, "notes": ["Spin–orbit coupling is left out. Where an edge is made of the levels of Sn or As, other than s levels, it can change that carrier's mass severalfold, and the other values change with the mass.", "Masses are in electron masses, at the polar phonons' energy from each band edge, and α is the Fröhlich coupling. The model leaves out short-range forces, which can trap a carrier whatever its α."], "caution": "Some of these results are doubtful; see the notes after them.", "values": {"electron_frohlich_coupling": 0.076, "electron_polaron_binding_meV": 2.2, "electron_polaron_mass_m_e": 0.053, "hole_frohlich_coupling": 0.192, "hole_polaron_binding_meV": 5.5, "hole_polaron_mass_m_e": 0.34, "mean_longitudinal_polar_phonon_meV": 28}, "structure": {"cell": {"a": 6.095, "c": 11.903}, "sites": [["Mg", "2a", 0, 0, 0], ["Cd", "2c", 0, 0.5, 0.25], ["Sn", "2b", 0, 0, 0.5], ["Sn", "2d", 0, 0.5, 0.75], ["As", "8g", 0.2469, 0.252, 0.8765]], "relaxed_in": "r²SCAN+rVV10", "starting_structure": "a calculated one from the Open Quantum Materials Database"}, "ground_state": {"method": "r²SCAN+rVV10", "program": "dft", "energy_above_hull_meV_per_atom": 0, "magnetic_order": "none"}, "notes_on_the_results": {"notes": ["ε∞ is 11.51 and ε₀ is 14.0, and 1/ε∞ − 1/ε₀, as a mean over directions, is 0.0153. The longitudinal polar modes that screen most lie between 20 and 37 meV.", "Electrons, at Γ: the conductivity mass is 0.052, and α uses ⟨√m⟩² = 0.050. Summed over the polar modes, α is 0.08, and with a mean phonon of 28 meV the length √(ħ/2mω) is 52.0 Å. The polaron is bound by 2.2 meV, and its mass is 0.053.", "Holes, at Γ: the conductivity mass is 0.33, and α uses ⟨√m⟩² = 0.31. Summed over the polar modes, α is 0.19, and with a mean phonon of 28 meV the length √(ħ/2mω) is 20.8 Å. The polaron is bound by 5.5 meV, and its mass is 0.34. With the band's anisotropy, the coupling adds to the polaron's mass, to first order, as α = 0.23 would in a round band. By direction and band, the masses run from about 0.053 to 0.55 or more, so one mass stands for them only roughly.", "Each band within 0.12 eV of an edge is calculated out to 0.4 Å⁻¹ from it, and interpolated smoothly between the calculated directions. The conductivity mass is from the carriers' mean squared speed in those bands, by Boltzmann's weights. Their kT is set to two fifths of the phonons' energy, so that a parabolic band's current would be carried at that energy.", "For the coupling and the range of masses, a band is taken as a parabola in each direction, which understates α and the polaron's mass where it flattens further out. Where it doesn't reach the phonons' energy, the parabola is fitted where it comes nearest to that, and is rough. In the coupling, a split-off band counts by its Boltzmann factor at 300 K, or is left out if it's over 0.04 eV away and flat in some direction. A polaron's mass is the conductivity mass times the factor that Feynman's whole solution gives for the ellipsoid that best fits its band.", "With so narrow a calculated gap, ε∞ and a light band's mass can be far off, and the polarons' values with them.", "The remaining notes are on the crystal's structure and ground state.", "At its size, the gap in r²SCAN+rVV10 is typically 20 to 40% too narrow, by our tests, and can be under half the real one."]}, "run_times": {"this_property": ["r²SCAN+rVV10 finite-difference Γ-point phonons with their ground state (8 atoms, 200 k-points): 6.2 min on 16 vCPUs (Intel Xeon).", "r²SCAN DFPT permittivity and Born charges with their ground state (8 atoms, 200 k-points, 5,280-point k-mesh for the field's response in a reduced basis): 79 min on 32 vCPUs (Intel Xeon).", "r²SCAN+rVV10 single point with band energies, 2 runs (8 atoms, 5×5×5 k-mesh): 32 s (bands at 49 k-points) and 2.6 min (bands at 169 k-points) on 4 vCPUs.", "Together these used 44 vCPU-hours."]}}